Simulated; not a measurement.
{"property": "hyperfine couplings of a paramagnetic defect, as ESR and ENDOR would see them", "host": "wurtzite GaN", "formula": "GaN", "defect": "Pb on a site of Ga", "symbol": "Pb_Ga", "charge": 0, "spin_S": "1/2", "method": "Every coupling is calculated by DFT, and not measured, in the plane-wave PAW program VASP 6.6.1 (a patched build), with the tensors as in Szász, Hornos, Marsman and Gali (Phys. Rev. B 88, 075202). Each is under its method's name: the screened hybrid HSE06; DD-PBE0, an unscreened hybrid with a share of 1/ε∞ = 0.184 of exact exchange (with ε∞ from r²SCAN in our DFT code); the meta-GGA r²SCAN; or the GGA PBEsol. With less exact exchange a trapped carrier tends to spread further. The cell has 156 sites, on r²SCAN's lattice from our DFT code, with one mean-value k-point, a cutoff of 405 eV and the PAW files Ga_d_GW, N and Pb_d. The starting structure and the spin came from an earlier search over sites, shapes and spins, in r²SCAN and HSE06 in our DFT code. HSE06 relaxed it at that spin, aiming at forces under 0.05 eV/Å. Each method was then made self-consistent at that one structure and spin, from HSE06's orbitals. To show the one k-point's error, which is probably smaller in the hybrids, PBEsol was also run on a 2×2×2 Monkhorst–Pack mesh. The contact term includes VASP's perturbative term for the core's polarisation at N, which VASP finds with a GGA's potential in every method. It leaves out the frozen core's polarisation at Ga and Pb. The calculation is scalar-relativistic, with no spin–orbit coupling, and so has no g shift and no orbital term. It has no vibrations either. Nuclear spins, moments and abundances are from EasySpin's table, after Stone (IAEA INDC(NDS)-0658 and 0650).", "lab_check": "For nuclei other than transition-metal guests' own, the method passed its check against 73 measured couplings of 45 centres: HSE06's median error in a coupling's size was 7%, with 65 within 30%. DD-PBE0's was 7%, r²SCAN's 10% and PBEsol's 19%. HSE06's median error in 16 measured quadrupole couplings' sizes was 8%, and 58 of 71 centres had the point group of their source's model. Signs weren't checked, and many of the measured values were read from abstracts or from others' tables. Another 8 measured centres have no finished calculation.", "known_error": "In tests in HSE06 on a few centres, the largest coupling of the atom with the most spin changed by up to 7% in a cell twice as large (5 centres, in SiC, AlN, Si₃N₄ and HfO₂), by up to 3% with a higher cutoff and finer grids (9 centres), and by under 1% when relaxed further (10). In the first two of those tests, weaker couplings changed by up to 11% and 6%. All of those were at the Γ point. For five more centres in smaller cells of InGaZnO₄, In₂O₃ and ZnO, three of them at a mean-value point, the higher cutoff and finer grids changed none by over 4%. In narrower gaps the spin reaches further, and the errors are larger: for Se⁺ in Si, in PBEsol, 512 sites on a mesh changed the nearest Si's coupling by about 20%, and a weaker one by over a factor of two. Each PAW file was tested on a few small radicals or free ions, against all-electron X2C in PySCF in the same functional, with the coupling's operator by our own code. Each isotope below has VASP's error in a for the worst test with s-like spin, and for the worst with pure p or d spin, whose a comes from polarisation alone, where there was such a test. Those errors are percentages of the all-electron HSE06 value, and a positive one lies on the side away from zero. With p or d spin, much of r²SCAN's and PBEsol's difference from HSE06 in a is this error in the core's treatment, so b and the atoms' spins compare the functionals more fairly. The field gradients weren't tested in that way. Quadrupole couplings of B, Zn, Ga, Ge and In may be somewhat off. Searching 47 defects again, with three times the random moves, found a state that was over 0.1 eV lower at 5 of their 154 stable charges (3%), all in oxides.", "definitions": "Couplings are for H = S·A·I, with the state's whole spin S, and include the sign of the isotope's magnetic moment. The isotropic part a is the contact term. The axial part b is half of the dipolar principal value of largest size, so an axial tensor has a + 2b along its axis and a − b across it. At g = 2, 28.0 MHz splits a line by 1 mT. Vzz is the electric field gradient's principal value of largest size, and η is |Vxx − Vyy|/|Vzz|. In the methods other than HSE06, b and Vzz are from the principal values whose axes lie nearest to HSE06's. An atom's spin is the net spin, in electrons, of all the space that is nearer to it than to any other atom, so a vacancy's is shared among its neighbours. The parts by angular momentum are those within its PAW sphere, which misses much of a diffuse orbital and can take in some of a neighbour's. Places are in Å from the defect's middle. They and the axes are in the Cartesian frame of the primitive cell below. A small v is a vacancy.", "structure_in_HSE06": {"in_words": "One Pb lies on a 4-fold site of Ga, with 4 N at 2.23 to 2.25 Å.", "atoms_as_element_x_y_z_spin": ["Pb 0.00 0.00 0.00 0.19", "N 0.00 2.10 -0.75 0.17", "N -1.82 -1.04 -0.75 0.17", "N 1.82 -1.05 -0.75 0.17", "N 0.00 0.00 2.25 0.19"]}, "spin_on_all_atoms_by_element": {"HSE06": {"Ga": 0.03, "N": 0.79, "Pb": 0.19}, "DD-PBE0": {"Ga": 0.03, "N": 0.78, "Pb": 0.19}, "r²SCAN": {"Ga": 0.03, "N": 0.79, "Pb": 0.18}, "PBEsol": {"Ga": 0.06, "N": 0.76, "Pb": 0.18}, "PBEsol on the mesh": {"Ga": 0.06, "N": 0.76, "Pb": 0.18}}, "isotopes": {"²⁰⁷Pb": {"I": "1/2", "γ/2π_MHz/T": 9.034, "natural_abundance_percent": 22.1, "tests_on_radicals": {"with s-like spin": {"all_electron_a_in_HSE06_MHz": 6962, "VASP's_error_percent": {"HSE06": 10, "r²SCAN": 14, "PBEsol": 14}}, "with pure p spin": {"all_electron_a_in_HSE06_MHz": 895, "VASP's_error_percent": {"HSE06": 6, "r²SCAN": 21, "PBEsol": 16}}, "VASP's_error_in_b_in_HSE06_percent": 4}}, "¹⁴N": {"I": "1", "γ/2π_MHz/T": 3.078, "Q_barn": 0.02044, "natural_abundance_percent": 99.632, "tests_on_radicals": {"with s-like spin": {"all_electron_a_in_HSE06_MHz": 127, "VASP's_error_percent": {"HSE06": 2, "r²SCAN": 13, "PBEsol": 5}}, "with pure p spin": {"all_electron_a_in_HSE06_MHz": 26.2, "VASP's_error_percent": {"HSE06": 6, "r²SCAN": 67, "PBEsol": 22}}, "VASP's_error_in_b_in_HSE06_percent": 3}}, "⁶⁹Ga": {"I": "3/2", "γ/2π_MHz/T": 10.248, "Q_barn": 0.171, "natural_abundance_percent": 60.108, "tests_on_radicals": {"with s-like spin": {"all_electron_a_in_HSE06_MHz": 1783, "VASP's_error_percent": {"HSE06": -1, "r²SCAN": -3, "PBEsol": 0}}, "with pure p spin": {"all_electron_a_in_HSE06_MHz": -310, "VASP's_error_percent": {"HSE06": 22, "r²SCAN": 31, "PBEsol": 5}}, "VASP's_error_in_b_in_HSE06_percent": -2}}}, "about_the_shells": "No symmetry was imposed on the runs. The approximate point group has those of the crystal's operations that keep the nearby atoms within 0.07 Å (0.2 Å in a flexible network, if its bonds match), and the main spins and their couplings within 15%, in HSE06 or on a mesh if one was run. Spins and tensors are averaged over it, since the supercell and its k-point often have less symmetry than the defect. Where they split like nuclei by more than that, the group found is too low. A shell is the nuclei of one element that lie about as far from the defect's middle and whose principal values match within about 5% of the largest, by symmetry or by chance. Its values are their mean, and its place, neighbours and axis are those of one of them. Only the defect's own atoms, those with the most spin and the most strongly coupled are given, and none that lies nearly as close to the defect's image in the next cell. The values are for one frozen structure, whose spin can be gathered on fewer atoms than ESR finds. A real centre that hops or tunnels between like distortions shows their average, and one on another of the host's sites may differ.", "approximate_point_group": "C3v", "shells": [{"nucleus": "²⁰⁷Pb", "count": 1, "role": "the defect's own", "place_Å": "0.00 0.00 0.00", "from_the_nearest_atom_with_the_most_spin_Å": 2.25, "neighbours": "4 N at 2.23 to 2.25 Å", "spin_on_each_atom": {"HSE06": 0.19, "DD-PBE0": 0.188, "r²SCAN": 0.184, "PBEsol": 0.178, "PBEsol on the mesh": 0.178}, "spin_in_its_sphere_in_HSE06": {"s": 0.195, "p": -0.05, "d": 0.001}, "isotropic_a_MHz": {"HSE06": 25158, "DD-PBE0": 24221, "r²SCAN": 24043, "PBEsol": 20577, "PBEsol on the mesh": 20604}, "axial_b_MHz": {"HSE06": -3.29, "DD-PBE0": -2.88, "r²SCAN": -3.31, "PBEsol": -1.33, "PBEsol on the mesh": -1.59}, "principal_values_in_HSE06_MHz": [25161, 25161, 25152]}, {"nucleus": "¹⁴N", "count": 1, "role": "the one with the most spin in HSE06", "place_Å": "0.00 0.00 2.24", "neighbours": "3 Ga at 1.92 Å and 1 Pb at 2.25 Å", "spin_on_each_atom": {"HSE06": 0.192, "DD-PBE0": 0.188, "r²SCAN": 0.187, "PBEsol": 0.169, "PBEsol on the mesh": 0.171}, "spin_in_its_sphere_in_HSE06": {"s": 0.021, "p": 0.134}, "isotropic_a_MHz": {"HSE06": 58.4, "DD-PBE0": 56.2, "r²SCAN": 59.3, "PBEsol": 49.1, "PBEsol on the mesh": 48.6}, "core's_part_of_a_in_HSE06_MHz": -9.38, "axial_b_MHz": {"HSE06": 9.98, "DD-PBE0": 9.7, "r²SCAN": 9.58, "PBEsol": 8.28, "PBEsol on the mesh": 8.37}, "principal_values_in_HSE06_MHz": [78.4, 48.4, 48.4], "axis_of_b_in_HSE06": "0.00 0.00 1.00", "quadrupole_coupling_eQVzz/h_MHz": {"HSE06": -0.06, "DD-PBE0": -0.07, "r²SCAN": -0.06, "PBEsol": 0.01, "PBEsol on the mesh": 0.01}}, {"nucleus": "¹⁴N", "count": 3, "place_Å": "1.82 -1.05 -0.75", "from_the_nearest_atom_with_the_most_spin_Å": 3.66, "neighbours": "3 Ga at 1.92 to 1.93 Å and 1 Pb at 2.23 Å", "spin_on_each_atom": {"HSE06": 0.17, "DD-PBE0": 0.167, "r²SCAN": 0.166, "PBEsol": 0.152, "PBEsol on the mesh": 0.151}, "spin_in_its_sphere_in_HSE06": {"s": 0.019, "p": 0.118}, "isotropic_a_MHz": {"HSE06": 52.7, "DD-PBE0": 50.9, "r²SCAN": 53.6, "PBEsol": 45.0, "PBEsol on the mesh": 45.1}, "core's_part_of_a_in_HSE06_MHz": -8.25, "axial_b_MHz": {"HSE06": 8.82, "DD-PBE0": 8.6, "r²SCAN": 8.44, "PBEsol": 7.38, "PBEsol on the mesh": 7.34}, "principal_values_in_HSE06_MHz": [70.3, 43.9, 43.8], "axis_of_b_in_HSE06": "0.80 -0.46 -0.37", "quadrupole_coupling_eQVzz/h_MHz": {"HSE06": 0.07, "DD-PBE0": 0.06, "r²SCAN": 0.07, "PBEsol": 0.12, "PBEsol on the mesh": 0.12}}, {"nucleus": "⁶⁹Ga", "count": 3, "place_Å": "1.63 -0.94 2.65", "from_the_nearest_atom_with_the_most_spin_Å": 1.92, "neighbours": "4 N at 1.92 to 1.95 Å", "spin_on_each_atom": {"HSE06": -0.001, "DD-PBE0": 0.0, "r²SCAN": -0.001, "PBEsol": 0.001, "PBEsol on the mesh": 0.001}, "spin_in_its_sphere_in_HSE06": {"s": -0.001, "p": -0.001}, "isotropic_a_MHz": {"HSE06": -21.2, "DD-PBE0": -19.5, "r²SCAN": -20.0, "PBEsol": -14.5, "PBEsol on the mesh": -15.0}, "axial_b_MHz": {"HSE06": 0.74, "DD-PBE0": 0.77, "r²SCAN": 0.81, "PBEsol": 0.82, "PBEsol on the mesh": 0.76}, "principal_values_in_HSE06_MHz": [-22.3, -21.6, -19.8], "axis_of_b_in_HSE06": "0.68 -0.39 -0.62", "quadrupole_coupling_eQVzz/h_MHz": {"HSE06": -6.89, "DD-PBE0": -6.84, "r²SCAN": -6.7, "PBEsol": -6.65, "PBEsol on the mesh": -6.61}, "η_in_HSE06": 0.06}, {"nucleus": "⁶⁹Ga", "count": 6, "place_Å": "3.25 -0.01 -0.01", "from_the_nearest_atom_with_the_most_spin_Å": 3.96, "neighbours": "4 N at 1.92 to 1.96 Å", "spin_on_each_atom": {"HSE06": 0.0, "DD-PBE0": 0.001, "r²SCAN": 0.0, "PBEsol": 0.002, "PBEsol on the mesh": 0.002}, "spin_in_its_sphere_in_HSE06": {"s": -0.001, "p": -0.001}, "isotropic_a_MHz": {"HSE06": -18.3, "DD-PBE0": -16.3, "r²SCAN": -16.2, "PBEsol": -10.7, "PBEsol on the mesh": -9.27}, "axial_b_MHz": {"HSE06": 0.43, "DD-PBE0": 0.43, "r²SCAN": 0.45, "PBEsol": 0.43, "PBEsol on the mesh": 0.45}, "principal_values_in_HSE06_MHz": [-19.0, -18.5, -17.5], "axis_of_b_in_HSE06": "0.05 0.85 0.53", "quadrupole_coupling_eQVzz/h_MHz": {"HSE06": -5.94, "DD-PBE0": -5.89, "r²SCAN": -5.77, "PBEsol": -5.71, "PBEsol on the mesh": -5.73}, "η_in_HSE06": 0.93}, {"nucleus": "⁶⁹Ga", "count": 3, "place_Å": "1.63 -0.94 -2.66", "from_the_nearest_atom_with_the_most_spin_Å": 5.26, "neighbours": "4 N at 1.93 to 1.96 Å", "spin_on_each_atom": {"HSE06": 0.002, "DD-PBE0": 0.003, "r²SCAN": 0.002, "PBEsol": 0.004, "PBEsol on the mesh": 0.004}, "spin_in_its_sphere_in_HSE06": {"s": -0.001, "d": 0.001}, "isotropic_a_MHz": {"HSE06": -16.2, "DD-PBE0": -14.4, "r²SCAN": -14.4, "PBEsol": -9.47, "PBEsol on the mesh": -9.63}, "axial_b_MHz": {"HSE06": 1.83, "DD-PBE0": 1.85, "r²SCAN": 1.9, "PBEsol": 1.89, "PBEsol on the mesh": 1.88}, "principal_values_in_HSE06_MHz": [-18.4, -17.6, -12.5], "axis_of_b_in_HSE06": "0.72 -0.41 0.56", "quadrupole_coupling_eQVzz/h_MHz": {"HSE06": 5.85, "DD-PBE0": 5.8, "r²SCAN": 5.66, "PBEsol": 5.6, "PBEsol on the mesh": 5.59}, "η_in_HSE06": 0.77}, {"nucleus": "⁶⁹Ga", "count": 6, "place_Å": "-3.20 5.54 -0.01", "from_the_nearest_atom_with_the_most_spin_Å": 6.78, "neighbours": "4 N at 1.93 to 1.95 Å", "spin_on_each_atom": {"HSE06": 0.001, "DD-PBE0": 0.001, "r²SCAN": 0.001, "PBEsol": 0.001, "PBEsol on the mesh": 0.001}, "isotropic_a_MHz": {"HSE06": 7.31, "DD-PBE0": 8.19, "r²SCAN": 9.99, "PBEsol": 12.4, "PBEsol on the mesh": 14.3}, "axial_b_MHz": {"HSE06": 0.37, "DD-PBE0": 0.38, "r²SCAN": 0.42, "PBEsol": 0.42, "PBEsol on the mesh": 0.4}, "principal_values_in_HSE06_MHz": [8.05, 6.96, 6.92], "axis_of_b_in_HSE06": "0.84 -0.45 -0.30", "quadrupole_coupling_eQVzz/h_MHz": {"HSE06": 3.84, "DD-PBE0": 3.81, "r²SCAN": 3.8, "PBEsol": 3.64, "PBEsol on the mesh": 3.66}, "η_in_HSE06": 0.34}, {"nucleus": "⁶⁹Ga", "count": 1, "place_Å": "0.00 0.00 5.17", "from_the_nearest_atom_with_the_most_spin_Å": 2.92, "neighbours": "4 N at 1.95 to 1.96 Å", "spin_on_each_atom": {"HSE06": 0.002, "DD-PBE0": 0.002, "r²SCAN": 0.002, "PBEsol": 0.003, "PBEsol on the mesh": 0.003}, "spin_in_its_sphere_in_HSE06": {"d": 0.001}, "isotropic_a_MHz": {"HSE06": -7.15, "DD-PBE0": -6.67, "r²SCAN": -6.37, "PBEsol": -4.37, "PBEsol on the mesh": -3.31}, "axial_b_MHz": {"HSE06": 0.48, "DD-PBE0": 0.48, "r²SCAN": 0.44, "PBEsol": 0.52, "PBEsol on the mesh": 0.56}, "principal_values_in_HSE06_MHz": [-7.63, -7.63, -6.2], "axis_of_b_in_HSE06": "0.00 0.00 1.00", "quadrupole_coupling_eQVzz/h_MHz": {"HSE06": 5.21, "DD-PBE0": 5.13, "r²SCAN": 5.15, "PBEsol": 4.71, "PBEsol on the mesh": 4.72}, "η_in_HSE06": 0.0}], "agreement_between_methods": {"about": "Each is against HSE06. The overlap is 1 − Σ|s − s′|/Σ(|s| + |s′|) over all atoms, and is 1 where their spins are the same. The counts and the mean are over the shells above that have a principal value of 5 MHz or more in HSE06, and the mean is of the changes' sizes, in the principal value whose axis lies nearest to that of HSE06's largest.", "DD-PBE0": {"overlap_of_the_atoms'_spins": 0.98, "shells_with_the_same_sign_of_a": "8 of 8", "same_strongest_shell": true, "mean_change_in_the_largest_principal_value_percent": 7}, "r²SCAN": {"overlap_of_the_atoms'_spins": 0.97, "shells_with_the_same_sign_of_a": "8 of 8", "same_strongest_shell": true, "mean_change_in_the_largest_principal_value_percent": 9}, "PBEsol": {"overlap_of_the_atoms'_spins": 0.91, "shells_with_the_same_sign_of_a": "8 of 8", "same_strongest_shell": true, "mean_change_in_the_largest_principal_value_percent": 33}}, "host_crystal": {"space_group": "P6_3mc", "primitive_cell_Å": ["3.1839 0.0000 0.0000", "-1.5920 2.7574 0.0000", "0.0000 0.0000 5.1846"], "supercell_matrix": [[3, -1, 1], [-2, -3, 2], [1, -2, -2]], "nearest_image_Å": 12.6}, "run_times": ["a rough start in PBEsol or PBEsol+U, an HSE06 relaxation, and the couplings in HSE06 and then in the three other methods, and in PBEsol on a mesh, in VASP (156 atoms): 9,883 s on 32 vCPUs (Intel Xeon)."]}